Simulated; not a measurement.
{"formula": "AgPdRhF6", "space_group": "P4_2nm", "property": "band gap and magnetic moments under pressure", "method": {"name": "r²SCAN, from cells of slightly less and more volume with the shape and atoms relaxed, at 0 K", "program": "dft", "known_error": "In our tests of r²SCAN on nine mostly stiff crystals without moments, the gap's dE/d ln V was on average 1.0 eV from the measured one and its dE/dP 7 meV per GPa, though a soft crystal's error per GPa can be many times that, and those tests say nothing of a magnet's slopes."}, "notes": ["The remaining notes are on the crystal's structure and ground state.", "r²SCAN can choose the wrong magnetic order, or give one to a crystal that really has none."], "caution": "Some of these results are doubtful; see the notes after them.", "structure": {"cell": {"a": 5.005, "c": 10.162}, "sites": [["Ag", "2a", 0, 0, 0], ["Pd", "2a", 0, 0, 0.3292], ["Rh", "2a", 0, 0, 0.6656], ["F", "4c", 0.1763, 0.1763, 0.5123], ["F", "4c", 0.1914, 0.1914, 0.8109], ["F", "4c", 0.2184, 0.2184, 0.1719]], "relaxed_in": "r²SCAN", "starting_structure": "a calculated one from the Alexandria database"}, "values": {"gap_slope_with_pressure_meV_per_GPa": null, "gap_slope_with_log_volume_eV": null, "least_direct_gap_slope_with_log_volume_eV": null, "log_moment_slope_with_log_volume": null, "hydrostatic_bulk_modulus_GPa": null}, "ground_state": {"method": "r²SCAN", "program": "dft", "energy_above_hull_meV_per_atom": 41, "band_gap_eV": 0.64, "magnetic_order": "antiferromagnetic"}, "notes_on_the_results": {"notes": ["The atoms move on by up to 0.21 Å once they are relaxed more tightly, even with no strain, so the numbers that follow may be far off, and don't count as results. With 2% less and more volume (steps of 0.02 in ln V), and the shape and atoms relaxed, in the same magnetic order, the pressure changes by +1.01 and −0.93 GPa, which is a bulk modulus of 48.6 GPa. Each 1% of volume changes a by 0.44% and c by 0.11%. The r²SCAN gap changes by −3 meV when squeezed and by +11 meV when stretched. Those make no single slope. The squeezed side alone gives a dE/d ln V of 0.13 eV and the stretched side 0.54, and neither counts as a result. The least direct gap changes by +13 meV when squeezed and by −14 meV when stretched, so its dE/d ln V is −0.66 eV and its dE/dP is 13.6 meV per GPa. The integral of the spin density's size, which is 0.23 μB per atom, changes by +0.04% when squeezed and by −0.26% when stretched, so d ln m/d ln V is −0.08.", "Its elastic constants didn't settle whether the structure is mechanically stable, and these results are for it with its symmetry kept.", "The remaining notes are on the crystal's structure and ground state.", "Without a U, the gap in r²SCAN of a compound with moments on an open d shell can be several times too narrow."]}, "run_times": {"this_property": ["r²SCAN relaxation in a fixed cell, 9 runs (36 atoms, 72 k-points, spin-polarised): from 85 s (4 steps) to 2.9 min (7 steps) on 16 vCPUs (AMD EPYC), summing to 19 min.", "r²SCAN single point with band energies, 3 runs (36 atoms, 72 k-points, bands at 20 k-points, spin-polarised): 37 to 77 s each on 16 vCPUs (AMD EPYC), summing to 2.9 min.", "Together these used 5.9 vCPU-hours."]}}